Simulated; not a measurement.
{"formula": "Ti3FePt12", "space_group": "P4/mmm", "property": "altermagnetism and spin splitting", "method": {"name": "r²SCAN", "program": "dft", "known_error": "Its classing of a given order agreed with a second analysis for all 137 antiferromagnets in our tests, so it is as sure as the calculated order and structure."}, "notes": ["In the calculated order, spins are opposed in half of the Fe–Fe pairs at 3.91 Å and in all at 5.53 Å. The real crystal's pattern can be another.", "The values leave out spin–orbit coupling.", "The remaining notes are on the crystal's structure and ground state.", "r²SCAN can give a metal moments that are too large, or that the real one lacks, and can choose the wrong order."], "structure": {"cell": {"a": 3.911, "c": 15.653}, "sites": [["Ti", "1a", 0, 0, 0], ["Ti", "2g", 0, 0, 0.2543], ["Fe", "1b", 0, 0, 0.5], ["Pt", "1c", 0.5, 0.5, 0], ["Pt", "1d", 0.5, 0.5, 0.5], ["Pt", "2h", 0.5, 0.5, 0.2496], ["Pt", "4i", 0, 0.5, 0.1248], ["Pt", "4i", 0, 0.5, 0.3742]], "relaxed_in": "r²SCAN", "starting_structure": "a calculated one from the Alexandria database"}, "values": {"is_altermagnet": false, "largest_spin_moment_within_a_sphere_μB": 3.63}, "ground_state": {"method": "r²SCAN", "program": "dft", "energy_above_hull_meV_per_atom": 0, "magnetic_order": "antiferromagnetic"}, "notes_on_the_results": {"notes": ["It isn't an altermagnet, since a translation takes one spin's atoms to the other's, which makes the two spins' bands the same at every k-point. None of the orders that were searched is one."]}}